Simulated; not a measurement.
{"property": "binding of a point defect to a dislocation", "host": "AlP", "host_structure": "zinc-blende", "dislocation": "30° Shockley partial", "burgers_vector": "1/6⟨112⟩, 2.24 Å long", "line": "⟨110⟩", "glide_plane": "{111}", "core": "Al core", "form": "glide set, with its core atoms paired along the line", "defect": "Ga in place of P", "series": ["Substitutes for P, and its vacancy, at the 30° Shockley partial (Al core) in AlP, by defect", "Ga in place of P at the dislocations of AlP, by dislocation"], "definition": "The defect's energy in the perfect crystal less that at its best place found at the core, each over the same cell without it, so that a positive value means attraction. The defect is defined by the atoms added and removed, and may take any shape. The main value has the Fermi level 55% of the way up each method's own gap, which is about as near to the middle as the clean cores stay neutral in HSE06, and on each side the charge that HSE06 makes stable there, among those found. The cores' own bands keep their filling.", "cell": "A periodic cell of 576 atoms, 15.5 Å long along the line, has two straight dislocations of opposite sign, joined by a ribbon of intrinsic stacking fault. Each lies 19 Å from the nearest other, and the cell was strained to cancel its mean stress, except along the line. The two cores are chemically unlike, and can carry opposite charges, which shifts each one's electrostatic potential. One dislocation takes the defect.", "method": "Plane-wave PAW DFT in our DFT code, at 0 K, with no vibrations or spin–orbit coupling. Every run has a cutoff of 330 eV (the middle of its fade, and below the program's default for many elements) and Gaussian smearing of 0.01 eV. r²SCAN relaxed the structures, at its own lattice. The values in HSE06 and a dielectric-dependent r²SCAN hybrid (13.6% exact exchange, which is 1/ε∞ in r²SCAN) are single points on those. Each supercell's energy follows our DFT code's search for lower electronic states, magnetic ones included. The reference is a perfect supercell of 576 atoms with the same length along the line. Forces are under 0.02 eV/Å, at the k-point (¼, ¼, ¼). Charged cells have Kumagai and Oba's correction, with r²SCAN's static permittivity (a mean of 9.5), and the two cells are aligned by the potential at the atoms farthest from the cores. A charge counts only where our own test finds its carriers bound to the defect, and not spread through the cell or along a core. A carrier that only a hybrid's own relaxation would trap is missed.", "search": "At the core the learned potential PET-MAD made 68 relaxations, from unlike sites and from random leaps. At each charge of the main search another learned potential relaxed 48 starts. DFT relaxed 32 structures: the lowest of those and some sites picked for their strain or bonding, and at other charges its own lowest and some with a bond opened. The perfect crystal was searched likewise, with 23 in DFT.", "known_errors": "This kind of calculation missed its small check against measurements. In Si, r²SCAN binds neutral O 44% and neutral B 90% more strongly than measured, and neutral Au 53% more weakly, though measurements average over sites. A weaker check of sites, mostly against images of nitride alloys, passed with 9 of 10: in eight cases in GaN, AlN and diamond (four from one experiment) r²SCAN puts the solute on the observed side of the core, as its size alone would, and in GaN it picks the dislocation that gathers more Al, but not the one that gathers more Mg. Binding energies in other hosts, and the charge levels, are unchecked. In 15 repeats, a cell with 1.8 times the atoms changed r²SCAN's binding by 0.025 eV (3%) on average, and by up to 0.08 eV (20%) for a charged dopant in GaAs. In 5, a longer line changed it by 0.016 eV (1%) on average. In 29 random cases, two searches from different seeds, one twice as wide and neither with exchanges of atoms, gave main values within 0.05 eV in 25. For a vacancy and an interstitial in SiC they differed by 0.6 and 0.7 eV (19 and 66%). In 6 cases the energy at some charge differed by over 0.1 eV, so the other charges and the levels are less sure. On 67 bindings in 14 semiconductors, r²SCAN in VASP differed by 0.024 eV (2%) on average, and at most by 0.18 eV (43%), for Cu in InP. That leaves out five in which VASP ended in another spin state, and those in which it gave no value. In 58 tests of r²SCAN, PBEsol and RPBE on small cells, these settings gave forces within 0.5% of those at 600 eV with the default cores.", "doubts": ["Some of these results are doubtful; see the notes after them."], "charge": {"at_the_core": 0, "in_the_perfect_crystal": 0}, "binding_energy_eV": {"r²SCAN": 1.65, "HSE06": 1.68, "dielectric-dependent r²SCAN hybrid": 1.67}, "by_charge": {"+3": {"r²SCAN at the core": "5 Al at 2.37–2.93 Å, 1.0 μB, but not stable while the clean core is neutral, so the core itself may hold these carriers", "r²SCAN in the perfect crystal": "3 Al + 3 P at 2.60–3.13 Å, 1.0 μB, and metastable, as freeing carriers to a band gains 0.31 eV"}, "+2": {"r²SCAN at the core": "5 Al at 2.34–2.81 Å, 0.0 μB, but not stable while the clean core is neutral, so the core itself may hold these carriers", "r²SCAN in the perfect crystal": "3 Al at 2.58 Å, 2.0 μB"}, "+1": {"r²SCAN at the core": "5 Al at 2.34–2.85 Å, 1.0 μB, but not stable while the clean core is neutral, so the core itself may hold these carriers", "r²SCAN in the perfect crystal": "4 Al at 2.59 Å, 3.0 μB"}, "0": {"r²SCAN at the core": "5 Al at 2.34–2.86 Å, 0.0 μB", "r²SCAN in the perfect crystal": "4 Al at 2.49–2.50 Å, 2.0 μB", "binding_eV": {"r²SCAN": 1.65, "HSE06": 1.68}}, "−1": {"r²SCAN at the core": "4 Al at 2.45–2.51 Å, 1.0 μB, but not stable while the clean core is neutral, so the core itself may hold these carriers", "r²SCAN in the perfect crystal": "4 Al at 2.41–2.43 Å, 1.0 μB"}, "−2": {"r²SCAN at the core": "4 Al at 2.37–2.41 Å, 0.0 μB, but not stable while the clean core is neutral, so the core itself may hold these carriers", "r²SCAN in the perfect crystal": "4 Al at 2.35–2.36 Å, 0.0 μB"}}, "charge_levels": {"about": "Transitions between the charges that count, in eV above the perfect crystal's valence edge, so with no shallow, hydrogen-like ones. HSE06 has only the charges that r²SCAN makes stable, or nearly so, in or near its gap, at the core or in the crystal. The core's are given only within the window in which the clean core stays neutral, as judged by the clean array's bands and by opening a bond to trap two carriers. Here it's narrowed by a deeper trap, which separate runs found by relaxing a guest's charged form without the guest.", "r²SCAN": {"crystal's_gap": 1.92, "in_the_perfect_crystal": {"+2/+1": 0.01, "+1/0": 0.75, "0/−1": 1.22, "−1/−2": 1.75}, "window": [1.04, 1.85], "at_the_core": "none found", "binding_eV_with_the_Fermi_level_at_the_window's_ends": [1.65, 0.92]}, "HSE06": {"crystal's_gap": 2.28, "in_the_perfect_crystal": {"+2/+1": 0.32, "+1/0": 1.05, "0/−1": 1.49, "−1/−2": 2.01}, "window": [1.26, 2.28], "at_the_core": "none found", "binding_eV_with_the_Fermi_level_at_the_window's_ends": [1.68, 0.61]}}, "structures_in_r²SCAN": {"about": "Of the main states. Atoms are given in Å from the guest, with z along the line, and at the core y normal to {111}. The crystal's nearest neighbours are 2.37 Å apart. A Löwdin charge depends on its basis, and suits only a comparison of the two places.", "clean_core": {"period_ang": 7.75, "in_7.75_ang_of_line": {"rings_of_3_4_5_or_7_atoms": {"5": 3}, "atoms_without_their_four_usual_neighbours": {"Al bonded to 1 Al and 3 P": 2}}, "shortest_and_longest_bonds_ang": {"Al–P": [2.32, 2.46], "Al–Al": [2.59, 2.59]}, "least_and_greatest_bond_angle_deg": [87, 127]}, "at_the_core": {"ang_from_the_core's_middle": 2.0, "side": "away from the extra half-plane (stretched)", "clean_site's_Voronoi_volume_percent_over_the_crystal's": -0.1, "clean_site's_neighbours": {"Al": 4}, "electron's_potential_energy_at_the_clean_site_over_the_far_atoms'_eV": 0.3, "nearest_atoms": "5 Al at 2.34–2.86 Å", "ang_off_its_site": 0.51, "host_atoms_that_moved_over_0.3_bonds": 0, "Lowdin_charge_e": -0.64, "moment_added_to_the_cell_muB": 0.0, "atoms": ["Ga 0.00 0.00 0.00", "Al -1.88 1.11 0.83", "Al 1.45 0.87 -1.71", "Al -0.19 -2.40 -0.09", "Al 1.03 0.94 2.20", "Al -1.55 0.94 -2.21", "P 0.16 0.03 -3.58", "P 0.97 -3.13 1.91", "P 1.51 3.24 -1.34", "P 1.02 -3.21 -1.97", "P 3.30 0.06 2.19", "P 3.60 -0.01 -1.70", "P -1.87 3.42 0.91", "P -2.46 -3.15 -0.38", "P -3.90 0.04 1.27", "Al 0.40 4.05 0.64", "P 0.01 0.09 4.21"]}, "in_the_perfect_crystal": {"nearest_atoms": "4 Al at 2.49–2.50 Å", "ang_off_its_site": 0.01, "host_atoms_that_moved_over_0.3_bonds": 0, "Lowdin_charge_e": -0.4, "moment_added_to_the_cell_muB": 2.0, "guest's_Hirshfeld_moment_muB": 0.65, "relaxation_volume_from_the_cell's_pressure_ang3": 8.4, "atoms": ["Ga 0.00 0.00 0.00", "Al -1.25 0.89 -1.96", "Al 2.39 0.72 0.02", "Al 0.12 -2.49 0.02", "Al -1.24 0.88 1.98", "P -0.02 0.02 -3.83", "P -2.19 -3.14 0.01", "P 2.24 3.12 0.01", "P -0.01 0.02 3.85", "P 1.16 -3.21 -1.96", "P 3.42 -0.02 -1.96", "P -3.43 0.01 -1.94", "P -1.14 3.24 -1.94", "P -3.43 0.01 1.96", "P -1.14 3.23 1.96", "P 1.17 -3.21 1.99", "P 3.42 -0.02 1.99"]}}, "notes_on_the_results": {"doubts": ["In HSE06 the clean cell would itself take up charge at that Fermi level, so the neutral line isn't the true reference there."]}, "run_times": ["r²SCAN relaxation of the host alone in the dipole's cell, with a search for lower electronic states, in our DFT code (576 atoms): 26 s on one H100.", "a search of a defect's sites and shapes, with the learned potential PET-MAD, 2 runs (576 atoms): 270 to 448 s each on 16 vCPUs (AMD EPYC 9755).", "r²SCAN relaxation of the defect in the dipole's cell, with a search for lower electronic states, in our DFT code, 32 runs (576 atoms): 28 to 127 s each on one H100.", "relaxations with a learned potential, and not DFT, 12 runs (576 atoms): 4 to 13 s each on one shared H100.", "r²SCAN relaxation of the host after the guest has left, in the dipole's cell, with a search for lower electronic states, in our DFT code, 4 runs (576 atoms): 26 to 44 s each on one H100.", "HSE06 single point of the defect in the dipole's cell, with a search for lower electronic states, in our DFT code, 5 runs (576 atoms): 46 to 50 s each on one H100.", "HSE06 single point of the host alone in the dipole's cell, with a search for lower electronic states, in our DFT code (576 atoms): 45 s on one H100.", "r²SCAN relaxation of carriers that the clean core traps, in the dipole's cell, with a search for lower electronic states, in our DFT code, 2 runs (576 atoms): 24 to 43 s each on one H100.", "HSE06 single point of carriers that the clean core traps, in the dipole's cell, with a search for lower electronic states, in our DFT code (576 atoms): 45 s on one H100.", "dielectric-dependent r²SCAN hybrid single point of the defect in the dipole's cell, with a search for lower electronic states, in our DFT code (576 atoms): 66 s on one H100.", "dielectric-dependent r²SCAN hybrid single point of the host alone in the dipole's cell, with a search for lower electronic states, in our DFT code (576 atoms): 65 s on one H100.", "r²SCAN relaxation of the host alone in the perfect supercell, with a search for lower electronic states, in our DFT code (576 atoms): 24 s on one H100.", "r²SCAN relaxation of the defect in the perfect supercell, with a search for lower electronic states, in our DFT code, 23 runs (576 atoms): 30 to 282 s each on one H100.", "HSE06 single point of the defect in the perfect supercell, with a search for lower electronic states, in our DFT code, 6 runs (576 atoms): 46 to 59 s each on one H100.", "HSE06 single point of the host alone in the perfect supercell, with a search for lower electronic states, in our DFT code (576 atoms): 44 s on one H100.", "dielectric-dependent r²SCAN hybrid single point of the defect in the perfect supercell, with a search for lower electronic states, in our DFT code (576 atoms): 69 s on one H100.", "dielectric-dependent r²SCAN hybrid single point of the host alone in the perfect supercell, with a search for lower electronic states, in our DFT code (576 atoms): 68 s on one H100."]}